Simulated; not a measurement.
{"series": "added F, on bare W(100)", "what_changes": "the coverage", "about": "These values are gathered from the members' own records, and the series may have further members that aren't given here. A pair of members is compared in the methods that have both. The methods disagree on it if two put it in opposite orders, each by more than any stated margin, and it's otherwise too close to tell if one is within that margin. Signs are counted likewise. A percentage is null where the mean size is within the margin. Agreement between methods doesn't show that they're right.", "quantities": [{"quantity": "the mean energy of 1/2 F₂(g) → F(surface), in eV", "methods_and_checks": ["r²SCAN+rVV10, on the lowest structures that a search on learned potentials and DFT's relaxations found. A mean or a change counts from the starting surface. RPBE and rev-vdW-DF2 are single points on the r²SCAN+rVV10 structures and lattice, and of those only rev-vdW-DF2 has dispersion. The cell keeps the untreated lattice, so a modified layer can be strained. Energies have no zero-point, thermal or spin–orbit terms, and none is a barrier. Against measurements, r²SCAN+rVV10 overbound atoms on metals by a mean 12% of their bonds (28% for halogens), where RPBE erred by 5%, and its shifts of levels were off by 38%. Both missed our marks."], "members": [{"member": "1.3 per nm², or 1/8 for each (1×1) cell of the unreconstructed face", "note": "The added atoms lie on the surface, and break none of its back bonds. Its own record lists a doubt.", "r²SCAN+rVV10": -4.71, "RPBE": -4.28, "rev-vdW-DF2": -4.44}, {"member": "2.5 per nm², or 1/4 for each (1×1) cell of the unreconstructed face", "note": "The added atoms lie on the surface, and break none of its back bonds. Its own record lists a doubt.", "r²SCAN+rVV10": -4.78, "RPBE": -4.33, "rev-vdW-DF2": -4.49}, {"member": "5.0 per nm², or 1/2 for each (1×1) cell of the unreconstructed face", "note": "The added atoms lie on the surface, and break none of its back bonds. These changes count from a shifted, turned or mirrored copy of the starting surface, which is nearer to this structure. Its own record lists a doubt.", "r²SCAN+rVV10": -4.79, "RPBE": -4.31, "rev-vdW-DF2": -4.5}, {"member": "7.5 per nm², or 3/4 for each (1×1) cell of the unreconstructed face", "note": "The added atoms lie on the surface, and break none of its back bonds. Its own record lists a doubt.", "r²SCAN+rVV10": -4.8, "RPBE": -4.32, "rev-vdW-DF2": -4.5}, {"member": "10.0 per nm², or 1 for each (1×1) cell of the unreconstructed face", "note": "The added atoms lie on the surface, and break none of its back bonds. These changes count from a shifted, turned or mirrored copy of the starting surface, which is nearer to this structure. Its own record lists a doubt.", "r²SCAN+rVV10": -4.76, "RPBE": -4.27, "rev-vdW-DF2": -4.48}, {"member": "15.0 per nm², or 3/2 for each (1×1) cell of the unreconstructed face", "note": "The added atoms lie on the surface, and break none of its back bonds. Its own record lists a doubt.", "r²SCAN+rVV10": -4.49, "RPBE": -3.79, "rev-vdW-DF2": -4.18}, {"member": "20.0 per nm², or 2 for each (1×1) cell of the unreconstructed face", "note": "Back bonds broken in the cell: 6. Added atoms that lie beneath a neighbour: 3. Atoms other than H, N, O, S and halogens that lie over 1.2 Å from the starting places that they best match: 1 W (up to 3.7 Å; 1 lifted by over 1.5 Å, and at most 3.2). These changes count from a shifted, turned or mirrored copy of the starting surface, which is nearer to this structure. Its own record lists a doubt.", "r²SCAN+rVV10": -4.1, "RPBE": -3.5, "rev-vdW-DF2": -3.82}, {"member": "30.0 per nm², or 3 for each (1×1) cell of the unreconstructed face", "note": "Back bonds broken in the cell: 11. Added atoms that lie beneath a neighbour: 2. Atoms other than H, N, O, S and halogens that lie over 1.2 Å from the starting places that they best match: 2 W (up to 4.1 Å; 2 lifted by over 1.5 Å, and at most 3.7). Its own record lists a doubt.", "r²SCAN+rVV10": -3.83, "RPBE": -3.28, "rev-vdW-DF2": -3.59}], "agreement": {"margin": 0.03, "all methods": {"on_each_member's_sign": {"agree": 8, "disagree": 0}, "on_each_pair's_order": {"agree": 20, "disagree": 0, "too_close_to_tell": 8}}, "RPBE against r²SCAN+rVV10": {"on_each_member's_sign": {"agree": 8, "disagree": 0}, "on_each_pair's_order": {"agree": 21, "disagree": 0, "too_close_to_tell": 7}, "mean_difference": 0.522, "mean_absolute_difference_as_percent_of_the_mean_size": 11.5, "mean_absolute_difference_in_changes_between_members_as_percent_of_their_mean_size": 25.6}, "rev-vdW-DF2 against r²SCAN+rVV10": {"on_each_member's_sign": {"agree": 8, "disagree": 0}, "on_each_pair's_order": {"agree": 22, "disagree": 0, "too_close_to_tell": 6}, "mean_difference": 0.282, "mean_absolute_difference_as_percent_of_the_mean_size": 6.2, "mean_absolute_difference_in_changes_between_members_as_percent_of_their_mean_size": 6.1}}}, {"quantity": "the change of the work function, in eV", "methods_and_checks": [{"for": ["1.3 per nm², or 1/8 for each (1×1) cell of the unreconstructed face", "2.5 per nm², or 1/4 for each (1×1) cell of the unreconstructed face", "5.0 per nm², or 1/2 for each (1×1) cell of the unreconstructed face", "7.5 per nm², or 3/4 for each (1×1) cell of the unreconstructed face", "10.0 per nm², or 1 for each (1×1) cell of the unreconstructed face", "15.0 per nm², or 3/2 for each (1×1) cell of the unreconstructed face"], "about": "r²SCAN+rVV10, on the lowest structures that a search on learned potentials and DFT's relaxations found. A mean or a change counts from the starting surface. RPBE and rev-vdW-DF2 are single points on the r²SCAN+rVV10 structures and lattice, and of those only rev-vdW-DF2 has dispersion. The cell keeps the untreated lattice, so a modified layer can be strained. Energies have no zero-point, thermal or spin–orbit terms, and none is a barrier. Against measurements, r²SCAN+rVV10 overbound atoms on metals by a mean 12% of their bonds (28% for halogens), where RPBE erred by 5%, and its shifts of levels were off by 38%. Both missed our marks."}, {"for": ["20.0 per nm², or 2 for each (1×1) cell of the unreconstructed face", "30.0 per nm², or 3 for each (1×1) cell of the unreconstructed face"], "about": "r²SCAN+rVV10, on the lowest structures that a search on learned potentials and DFT's relaxations found. A mean or a change counts from the starting surface. RPBE and rev-vdW-DF2 are single points on the r²SCAN+rVV10 structures and lattice, and of those only rev-vdW-DF2 has dispersion. The cell keeps the untreated lattice, so a modified layer can be strained. Energies have no zero-point, thermal or spin–orbit terms, and none is a barrier. Against measurements, r²SCAN+rVV10 overbound atoms on metals by a mean 12% of their bonds (28% for halogens), where RPBE erred by 5%, and its shifts of levels were off by 38%. Both missed our marks. A rebuilt layer's shift of levels depends on the structure that its search ended in, which all the methods share. In 76 such layers a second search moved it by a mean 22% (0.24 eV) in r²SCAN+rVV10, and by up to 2 eV, with a change of sign. It moved 78 plain overlayers' shifts by a mean 4%, and seven of those by 0.05 to 0.5 eV."}], "members": [{"member": "1.3 per nm², or 1/8 for each (1×1) cell of the unreconstructed face", "note": "Its own record lists a doubt.", "r²SCAN+rVV10": 0.17, "RPBE": 0.2, "rev-vdW-DF2": 0.21}, {"member": "2.5 per nm², or 1/4 for each (1×1) cell of the unreconstructed face", "note": "Its own record lists a doubt.", "r²SCAN+rVV10": 0.41, "RPBE": 0.43, "rev-vdW-DF2": 0.44}, {"member": "5.0 per nm², or 1/2 for each (1×1) cell of the unreconstructed face", "note": "Its own record lists a doubt.", "r²SCAN+rVV10": 1.08, "RPBE": 1.07, "rev-vdW-DF2": 1.08}, {"member": "7.5 per nm², or 3/4 for each (1×1) cell of the unreconstructed face", "note": "Its own record lists a doubt.", "r²SCAN+rVV10": 1.67, "RPBE": 1.62, "rev-vdW-DF2": 1.58}, {"member": "10.0 per nm², or 1 for each (1×1) cell of the unreconstructed face", "note": "Its own record lists a doubt.", "r²SCAN+rVV10": 2.57, "RPBE": 2.43, "rev-vdW-DF2": 2.36}, {"member": "15.0 per nm², or 3/2 for each (1×1) cell of the unreconstructed face", "note": "Its own record lists a doubt.", "r²SCAN+rVV10": 2.09, "RPBE": 1.9, "rev-vdW-DF2": 1.91}, {"member": "20.0 per nm², or 2 for each (1×1) cell of the unreconstructed face", "note": "Its own record lists a doubt.", "r²SCAN+rVV10": 1.54, "RPBE": 1.49, "rev-vdW-DF2": 1.48}, {"member": "30.0 per nm², or 3 for each (1×1) cell of the unreconstructed face", "note": "Its own record lists a doubt.", "r²SCAN+rVV10": 1.14, "RPBE": 1.09, "rev-vdW-DF2": 1.03}], "agreement": {"margin": 0.03, "all methods": {"on_each_member's_sign": {"agree": 8, "disagree": 0}, "on_each_pair's_order": {"agree": 27, "disagree": 1}}, "RPBE against r²SCAN+rVV10": {"on_each_member's_sign": {"agree": 8, "disagree": 0}, "on_each_pair's_order": {"agree": 27, "disagree": 0, "too_close_to_tell": 1}, "mean_difference": -0.055, "mean_absolute_difference_as_percent_of_the_mean_size": 5.1, "mean_absolute_difference_in_changes_between_members_as_percent_of_their_mean_size": 9.0}, "rev-vdW-DF2 against r²SCAN+rVV10": {"on_each_member's_sign": {"agree": 8, "disagree": 0}, "on_each_pair's_order": {"agree": 27, "disagree": 1}, "mean_difference": -0.0725, "mean_absolute_difference_as_percent_of_the_mean_size": 6.7, "mean_absolute_difference_in_changes_between_members_as_percent_of_their_mean_size": 11.5}}}, {"quantity": "the energy to take off WF(g), in eV", "methods_and_checks": ["r²SCAN+rVV10. Each value is one local removal from the lowest structure that a search found, with ligands from within 5 Å. What stays behind was only relaxed, so a value is an upper bound, and can jump by several eV between members with the atom that was within reach and how well its hole heals. All the methods share those structures, so their agreement doesn't make such a jump a trend in etching. None has been checked against a measurement. RPBE and rev-vdW-DF2 are single points on the r²SCAN+rVV10 structures and lattice, and of those only rev-vdW-DF2 has dispersion. The cell keeps the untreated lattice, so a modified layer can be strained. Energies have no zero-point, thermal or spin–orbit terms, and none is a barrier."], "members": [{"member": "1.3 per nm², or 1/8 for each (1×1) cell of the unreconstructed face", "note": "Bonds cut: 6 W–W. It had 1 of its 1 ligand already. Its own record lists a doubt.", "r²SCAN+rVV10": 8.97, "RPBE": 7.9, "rev-vdW-DF2": 9.01}, {"member": "2.5 per nm², or 1/4 for each (1×1) cell of the unreconstructed face", "note": "Bonds cut: 6 W–W and 1 W–F. It had none of its 1 ligand, and took 1 from other atoms. Its own record lists a doubt.", "r²SCAN+rVV10": 8.81, "RPBE": 7.71, "rev-vdW-DF2": 8.87}, {"member": "5.0 per nm², or 1/2 for each (1×1) cell of the unreconstructed face", "note": "Bonds cut: 6 W–W. It had 1 of its 1 ligand already. Its own record lists a doubt.", "r²SCAN+rVV10": 8.56, "RPBE": 7.44, "rev-vdW-DF2": 8.66}, {"member": "7.5 per nm², or 3/4 for each (1×1) cell of the unreconstructed face", "note": "Bonds cut: 6 W–W. It had 1 of its 1 ligand already. Its own record lists a doubt.", "r²SCAN+rVV10": 8.54, "RPBE": 7.37, "rev-vdW-DF2": 8.58}, {"member": "10.0 per nm², or 1 for each (1×1) cell of the unreconstructed face", "note": "Bonds cut: 6 W–W. It had 1 of its 1 ligand already. Its own record lists a doubt.", "r²SCAN+rVV10": 8.62, "RPBE": 7.43, "rev-vdW-DF2": 8.71}], "agreement": {"margin": 0.03, "all methods": {"on_each_member's_sign": {"agree": 5, "disagree": 0}, "on_each_pair's_order": {"agree": 8, "disagree": 0, "too_close_to_tell": 2}}, "RPBE against r²SCAN+rVV10": {"on_each_member's_sign": {"agree": 5, "disagree": 0}, "on_each_pair's_order": {"agree": 8, "disagree": 0, "too_close_to_tell": 2}, "mean_difference": -1.13, "mean_absolute_difference_as_percent_of_the_mean_size": 13.0, "mean_absolute_difference_in_changes_between_members_as_percent_of_their_mean_size": 27.9}, "rev-vdW-DF2 against r²SCAN+rVV10": {"on_each_member's_sign": {"agree": 5, "disagree": 0}, "on_each_pair's_order": {"agree": 9, "disagree": 0, "too_close_to_tell": 1}, "mean_difference": 0.066, "mean_absolute_difference_as_percent_of_the_mean_size": 0.8, "mean_absolute_difference_in_changes_between_members_as_percent_of_their_mean_size": 15.3}}}, {"quantity": "the energy to take off WF₄(g), in eV", "methods_and_checks": ["r²SCAN+rVV10. Each value is one local removal from the lowest structure that a search found, with ligands from within 5 Å. What stays behind was only relaxed, so a value is an upper bound, and can jump by several eV between members with the atom that was within reach and how well its hole heals. All the methods share those structures, so their agreement doesn't make such a jump a trend in etching. None has been checked against a measurement. RPBE and rev-vdW-DF2 are single points on the r²SCAN+rVV10 structures and lattice, and of those only rev-vdW-DF2 has dispersion. The cell keeps the untreated lattice, so a modified layer can be strained. Energies have no zero-point, thermal or spin–orbit terms, and none is a barrier."], "members": [{"member": "5.0 per nm², or 1/2 for each (1×1) cell of the unreconstructed face", "note": "Bonds cut: 6 W–W and 3 W–F. It had 1 of its 4 ligands, and took 3 from other atoms. Its own record lists a doubt.", "r²SCAN+rVV10": 8.64, "RPBE": 6.91, "rev-vdW-DF2": 7.76}, {"member": "7.5 per nm², or 3/4 for each (1×1) cell of the unreconstructed face", "note": "Bonds cut: 6 W–W and 3 W–F. It had 1 of its 4 ligands, and took 3 from other atoms. Its own record lists a doubt.", "r²SCAN+rVV10": 8.37, "RPBE": 6.6, "rev-vdW-DF2": 7.48}, {"member": "10.0 per nm², or 1 for each (1×1) cell of the unreconstructed face", "note": "Bonds cut: 6 W–W and 3 W–F. It had 1 of its 4 ligands, and took 3 from other atoms. Its own record lists a doubt.", "r²SCAN+rVV10": 8.06, "RPBE": 6.13, "rev-vdW-DF2": 7.25}, {"member": "15.0 per nm², or 3/2 for each (1×1) cell of the unreconstructed face", "note": "Bonds cut: 4 W–W and 5 W–F. It had 3 of its 4 ligands, and took 1 from other atoms. Its own record lists a doubt.", "r²SCAN+rVV10": 6.04, "RPBE": 2.82, "rev-vdW-DF2": 5.13}, {"member": "20.0 per nm², or 2 for each (1×1) cell of the unreconstructed face", "note": "Bonds cut: 3 W–F. It had 4 of its 4 ligands already. Its own record lists a doubt.", "r²SCAN+rVV10": 2.71, "RPBE": 1.37, "rev-vdW-DF2": 2.35}, {"member": "30.0 per nm², or 3 for each (1×1) cell of the unreconstructed face", "note": "Bonds cut: 4 W–W and 6 W–F. It had 4 of its 4 ligands, but by the net change it left 2 of those behind, and took 2 from other atoms. Its own record lists a doubt.", "r²SCAN+rVV10": 3.98, "RPBE": 2.16, "rev-vdW-DF2": 3.64}], "agreement": {"margin": 0.03, "all methods": {"on_each_member's_sign": {"agree": 6, "disagree": 0}, "on_each_pair's_order": {"agree": 15, "disagree": 0}}, "RPBE against r²SCAN+rVV10": {"on_each_member's_sign": {"agree": 6, "disagree": 0}, "on_each_pair's_order": {"agree": 15, "disagree": 0}, "mean_difference": -1.97, "mean_absolute_difference_as_percent_of_the_mean_size": 31.2, "mean_absolute_difference_in_changes_between_members_as_percent_of_their_mean_size": 22.4}, "rev-vdW-DF2 against r²SCAN+rVV10": {"on_each_member's_sign": {"agree": 6, "disagree": 0}, "on_each_pair's_order": {"agree": 15, "disagree": 0}, "mean_difference": -0.698, "mean_absolute_difference_as_percent_of_the_mean_size": 11.1, "mean_absolute_difference_in_changes_between_members_as_percent_of_their_mean_size": 10.1}}}, {"quantity": "the energy to take off WF₆(g), in eV", "methods_and_checks": ["r²SCAN+rVV10. Each value is one local removal from the lowest structure that a search found, with ligands from within 5 Å. What stays behind was only relaxed, so a value is an upper bound, and can jump by several eV between members with the atom that was within reach and how well its hole heals. All the methods share those structures, so their agreement doesn't make such a jump a trend in etching. None has been checked against a measurement. RPBE and rev-vdW-DF2 are single points on the r²SCAN+rVV10 structures and lattice, and of those only rev-vdW-DF2 has dispersion. The cell keeps the untreated lattice, so a modified layer can be strained. Energies have no zero-point, thermal or spin–orbit terms, and none is a barrier."], "members": [{"member": "7.5 per nm², or 3/4 for each (1×1) cell of the unreconstructed face", "note": "Bonds cut: 6 W–W and 5 W–F. It had 1 of its 6 ligands, and took 5 from other atoms. Its own record lists a doubt.", "r²SCAN+rVV10": 9.42, "RPBE": 7.52, "rev-vdW-DF2": 8.31}, {"member": "10.0 per nm², or 1 for each (1×1) cell of the unreconstructed face", "note": "Bonds cut: 6 W–W and 5 W–F. It had 1 of its 6 ligands, and took 5 from other atoms. With the rest in its lowest known form it would be 8.82 eV in r²SCAN+rVV10, by a run with a doubt. Its own record lists a doubt.", "r²SCAN+rVV10": 9.02, "RPBE": 6.96, "rev-vdW-DF2": 8.0}, {"member": "15.0 per nm², or 3/2 for each (1×1) cell of the unreconstructed face", "note": "Bonds cut: 4 W–W and 9 W–F. It had 3 of its 6 ligands, and took 3 from other atoms. Its own record lists a doubt.", "r²SCAN+rVV10": 5.79, "RPBE": 1.99, "rev-vdW-DF2": 4.64}, {"member": "20.0 per nm², or 2 for each (1×1) cell of the unreconstructed face", "note": "Bonds cut: 5 W–F. It had 6 of its 6 ligands, but by the net change it left 1 of those behind, and took 1 from other atoms. Its own record lists a doubt.", "r²SCAN+rVV10": 0.66, "RPBE": -1.24, "rev-vdW-DF2": 0.16}, {"member": "30.0 per nm², or 3 for each (1×1) cell of the unreconstructed face", "note": "Bonds cut: 1 W–F. It had 6 of its 6 ligands already. Its own record lists a doubt.", "r²SCAN+rVV10": 0.81, "RPBE": -0.57, "rev-vdW-DF2": 0.49}], "agreement": {"margin": 0.03, "all methods": {"on_each_member's_sign": {"agree": 3, "disagree": 2}, "on_each_pair's_order": {"agree": 10, "disagree": 0}}, "RPBE against r²SCAN+rVV10": {"on_each_member's_sign": {"agree": 3, "disagree": 2}, "on_each_pair's_order": {"agree": 10, "disagree": 0}, "mean_difference": -2.21, "mean_absolute_difference_as_percent_of_the_mean_size": 43.0, "mean_absolute_difference_in_changes_between_members_as_percent_of_their_mean_size": 19.4}, "rev-vdW-DF2 against r²SCAN+rVV10": {"on_each_member's_sign": {"agree": 5, "disagree": 0}, "on_each_pair's_order": {"agree": 10, "disagree": 0}, "mean_difference": -0.82, "mean_absolute_difference_as_percent_of_the_mean_size": 16.0, "mean_absolute_difference_in_changes_between_members_as_percent_of_their_mean_size": 8.8}}}]}